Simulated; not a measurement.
{"formula": "MnRh2Zn", "space_group": "P4/mmm", "property": "magnetic ground state among collinear orders", "method": {"name": "r²SCAN", "program": "dft", "known_error": "On metals of V to Ni other than oxides and halides in our tests, it told rightly whether a magnet has a net moment or is an antiferromagnet in 82 of 96, made strong magnets' net moments 14% too large on average, and gave moments to 13 of 22 that have no magnetic order. Its competing phases and elements may have used any of our builds. Put on one zero, their energies agreed within 0.13 meV per atom in nine of ten, but about one magnetic run in fifty ended in another state."}, "notes": ["The moments are spins alone, and a site's is that within a sphere whose radius is about 0.4 of its atom's shortest bond.", "Plain r²SCAN's moments in the antiferromagnetic metals that we tested were about right where the measured ones are large, but 1 to 2 μB too high where those are about 2 μB or less. Plain r²SCAN also gives moments, small or large, to many metals that have no magnetic order."], "caution": "Some of these results are doubtful; see the notes after them.", "values": {"magnetic_order": "antiferromagnetic", "kind_of_order_is_decided_in_this_method": true, "net_moment_μB_per_formula_unit": 0.0, "site_moments_μB": {"Mn": [3.78, -3.78], "Rh": [0.2, -0.2, 0.0]}, "list_of_orders": [{"order": "the ground state's order (spins opposed in half of the Mn–Mn pairs at 3.07 Å and half at 4.20 Å)", "energy_meV_per_magnetic_atom": -45}, {"order": "spins opposed in none of the Mn–Mn pairs at 3.07 Å and half at 4.20 Å", "energy_meV_per_magnetic_atom": -42}, {"order": "spins opposed in all of the Mn–Mn pairs at 3.07 Å and all at 4.20 Å", "energy_meV_per_magnetic_atom": -8.1}, {"order": "parallel spins", "energy_meV_per_magnetic_atom": 0}]}, "structure": {"cell": {"a": 4.229, "c": 3.03}, "sites": [["Mn", "1a", 0, 0, 0], ["Rh", "2e", 0, 0.5, 0.5], ["Zn", "1c", 0.5, 0.5, 0]], "relaxed_in": "r²SCAN", "starting_structure": "a calculated one from the Open Quantum Materials Database"}, "ground_state": {"method": "r²SCAN", "program": "dft", "energy_above_hull_meV_per_atom": 15}, "notes_on_the_results": {"notes": ["By their coarse meshes of k-points, the list's energies can be several meV off.", "The crystal lies 15 meV per atom above another structure of this formula, one from the Materials Project in space group Fm-3m.", "Spins are opposed in half of the Mn–Mn pairs at 3.03 Å and in half at 4.23 Å.", "This is the lowest state found from nine collinear starts. The list's distances and energies, per Mn, are from rougher runs with fewer k-points, on the structure relaxed from parallel spins. With the two compared states relaxed and with the full k-points, this state lies 43 meV per Mn below parallel spins. The list leaves out further states, from +1.1 up."]}}